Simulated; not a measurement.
{"formula": "FeNiIr", "space_group": "Imm2", "property": "relaxed structure and formation energy", "method": {"name": "r²SCAN", "program": "dft", "known_error": "On magnetic metals in our tests, it missed measured formation enthalpies by 0.08 eV per atom and volumes by 2% on average. Its competing phases and elements may have used any of our builds. Put on one zero, their energies agreed within 0.13 meV per atom in nine of ten, but about one magnetic run in fifty ended in another state."}, "notes": ["A learned potential took the relaxation's first steps, and DFT finished it. No distortion of lower symmetry was looked for, except any that an order of spins or orbitals brings, so the crystal may be unstable against one.", "The values with spin–orbit coupling rest on a further run, with no atom moved and the spins started along c. All the others leave it out.", "The hull is built from a list of measured and predicted phases of these elements, in the same method. Most of those were relaxed by a learned potential and then loosely by DFT, which in a few left the potential's cell as it was.", "In our tests the cohesive energies of 22 transition metals missed by 0.4 eV per atom on average, and a compound carries its elements' errors in proportion.", "The states at the Fermi level are averaged over about 0.1 eV.", "The formation energy is relative to ferromagnetic bcc Fe, ferromagnetic fcc Ni and fcc Ir.", "Our list of phases has no other structure of this formula, so none was compared.", "r²SCAN puts the magnetic metals Cr, Fe and Co too low in energy beside many of their compounds, so one that has been made can seem unstable, most of all where that element is among its competing phases. In our tests, the formation energies of CoSb, Co₂P, Zr₂Co, HfCo₂, FeGe, FeSi and Cr₃Si lay about 0.1 to 0.2 eV per atom above measured ones, but those of Pt's alloys with Cr or Fe (CrPt₃, FePt, FePt₃ and Fe₃Pt) lay about as far below.", "A non-collinear magnetic order, of which none was calculated, may be lower.", "r²SCAN can give a metal moments that are too large, or that the real one lacks, and can choose the wrong order."], "caution": "Some of these results are doubtful; see the notes after them.", "structure": {"cell": {"a": 2.682, "b": 3.562, "c": 7.774}, "sites": [["Fe", "2a", 0, 0, 0], ["Ni", "2a", 0, 0, 0.3328], ["Ir", "2a", 0, 0, 0.6658]], "relaxed_in": "r²SCAN", "before_relaxation": {"source": "a calculated one from the Alexandria database", "space_group": "Imm2", "cell": {"a": 2.644, "b": 3.614, "c": 7.807}, "sites": [["Fe", "2a", 0, 0, 0], ["Ni", "2a", 0, 0, 0.3354], ["Ir", "2a", 0, 0, 0.667]]}}, "values": {"formation_energy_eV_per_atom": -0.032, "energy_above_hull_meV_per_atom": 118, "cohesive_energy_eV_per_atom": 5.51, "band_gap_eV": 0.0, "states_at_fermi_level_per_eV_per_atom": 0.93, "unenhanced_sommerfeld_coefficient_mJ_per_K2_per_mol_of_atoms": 2.2, "density_g_per_cm3": 13.72, "volume_Å3_per_atom": 12.38, "magnetic_order": "antiferromagnetic", "kind_of_order_is_decided_in_this_method": true, "net_moment_μB_per_formula_unit": 0.0, "formation_energy_with_spin_orbit_eV_per_atom": -0.041, "band_gap_with_spin_orbit_eV": 0.0, "states_at_fermi_level_with_spin_orbit_per_eV_per_atom": 0.94, "dimensions_of_bonding": 3, "is_polar": true, "nearest_neighbours_Å": {"Fe–Ir": 2.58, "Ni–Ir": 2.58}, "neighbours": {"Fe": "5 Ir (4 at 2.58 and 1 at 2.60 Å), 5 Ni (4 at 2.58 and 1 at 2.59 Å) and 2 Fe at 2.68 Å [cuboctahedron]", "Ni": "5 Ir (4 at 2.58 and 1 at 2.59 Å), 5 Fe (4 at 2.58 and 1 at 2.59 Å) and 2 Ni at 2.68 Å [cuboctahedron]", "Ir": "5 Fe (4 at 2.58 and 1 at 2.60 Å), 5 Ni (4 at 2.58 and 1 at 2.59 Å) and 2 Ir at 2.68 Å [cuboctahedron]"}, "lowest_mixture_of_other_formulas": [{"formula": "FeNi3", "space_group": "Pm-3m", "share_of_atoms": 0.444, "formation_energy_eV_per_atom": -0.13, "structure_is_from": "the Materials Project"}, {"formula": "FeIr", "space_group": "Pm-3m", "share_of_atoms": 0.407, "formation_energy_eV_per_atom": -0.2, "structure_is_by_analogy": true}, {"formula": "FeIr7", "space_group": "Fm-3m", "share_of_atoms": 0.148, "formation_energy_eV_per_atom": -0.071, "structure_is_from": "Alexandria"}], "energy_above_that_mixture_meV_per_atom": 118}, "notes_on_the_results": {"notes": ["In its magnetic order, a distortion strains the crystal by up to 0.2% and shifts atoms by up to 0.03 Å, which is averaged out in the structure that is given."]}, "run_times": {"relaxation_and_ground_state": ["The learned potential PET-OMat, first guess at the structure, which DFT may not use (3 atoms): 7 s on 4 vCPUs (AMD EPYC).", "r²SCAN single point, 10 runs: from 8 s (3 atoms, 240 k-points, spin-polarised) to 33 s (3 atoms, 960 k-points, spin-polarised, light settings) on 4 vCPUs, summing to 2.8 min.", "r²SCAN single point, 7 runs (spin-polarised): from 7 s (12 atoms, 240 k-points, light settings) to 71 s (12 atoms, 1,920 k-points) on 16 vCPUs (AMD EPYC), summing to 3.7 min.", "r²SCAN relaxation (3 atoms, 1,125 k-points, spin-polarised, 7 steps): 59 s on 4 vCPUs (Intel Xeon).", "r²SCAN relaxation, 4 runs (spin-polarised, 6 steps): from 16 s (6 atoms, 480 k-points) to 34 s (3 atoms, 6,000 k-points) on 16 vCPUs (AMD EPYC), summing to 97 s.", "r²SCAN single point with band energies (12 atoms, 1,920 k-points, bands at 451 k-points, spin-polarised): 1.9 min on 16 vCPUs (AMD EPYC).", "r²SCAN single point with density of states (12 atoms, 144 k-points, 1,152-point k-mesh for the density of states, spin-polarised): 44 s on 16 vCPUs (Intel Xeon).", "r²SCAN+SOC single point with density of states (12 atoms, 144 k-points, 1,152-point k-mesh for the density of states): 84 s on 16 vCPUs (AMD EPYC).", "Together these used 2.7 vCPU-hours."]}}